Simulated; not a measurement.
{"formula": "Sr2TiO3F2", "space_group": "P4/nmm", "property": "point defect", "of": {"defect": "Co on Ti's site"}, "method": {"name": "r²SCAN supercell at one k-point, searched from several starting structures in PBEsol, corrected for its size, and set against HSE06's band edges", "program": "VASP 6.6.1, with our DFT code for the band edges and the permittivity, and pydefect 0.10.1 for the correction", "known_error": "Twenty-nine levels of Ti to Cu, nearly all in tetrahedral semiconductors, were 0.2 eV from measured ones on average, but both in gaps of over 3.5 eV were 0.8 too high; formation energies were 0.5 eV off for Schottky and Frenkel pairs, nearly all in halides, and a like calculation of neutral oxygen vacancies was 0.8 eV off."}, "notes": ["Charges from +1 to −3 were calculated, in a supercell of 128 atoms whose images lie 10.7 Å apart. There, at one mean-value k-point, away from Γ, VASP relaxed 31 defect structures with PBEsol, and then, with r²SCAN, the best at each charge that the defect held. A relaxation stops, often at its first step in the second functional, once it is predicted to gain under 4 meV more in the first or 8 meV in the second, and that gain is counted. One that runs out of steps may have up to 50 meV left. The size correction (after Kumagai and Oba) uses a static permittivity of 10 to 22 by axis.", "Only the nearest neighbours are listed, so longer bonds may be left out.", "The remaining notes are on the crystal's structure and ground state.", "The gap in r²SCAN is typically 20 to 30% too narrow, by our tests."], "caution": "Some of these results are doubtful; see the notes after them.", "values": {"stable_charges": null, "transition_levels": null, "formation_energy_with_fermi_level_at_valence_band_top_eV": null, "formation_energy_with_fermi_level_in_mid_gap_eV": null}, "structure": {"origin_choice": 2, "cell": {"a": 3.778, "c": 15.694}, "sites": [["Sr", "2c", 0.25, 0.25, 0.0967], ["Sr", "2c", 0.25, 0.25, 0.3966], ["Ti", "2c", 0.25, 0.25, 0.7372], ["O", "2c", 0.25, 0.25, 0.8484], ["O", "4f", 0.75, 0.25, 0.2948], ["F", "2a", 0.75, 0.25, 0], ["F", "2c", 0.25, 0.25, 0.5566]], "relaxed_in": "r²SCAN", "starting_structure": "a calculated one from the Materials Cloud three-dimensional crystals database, as copied in the data set Massive Atomic Diversity"}, "ground_state": {"method": "r²SCAN", "program": "our DFT code", "energy_above_hull_meV_per_atom": 75, "magnetic_order": "none"}, "notes_on_the_results": {"notes": ["The band edges are HSE06's, by our DFT code, 4.0 eV apart. Aligned by the mean electrostatic potential, HSE06's valence-band top lies 0.73 eV below r²SCAN's, and its conduction-band bottom 0.52 eV above r²SCAN's, whose gap is 2.70 eV with the supercell's settings. Unless it is said below, a deep level stays put while those edges move, so its depth changes by that edge's shift.", "The defect's levels aren't settled, since at a charge of −2 and −3 a run didn't finish or didn't settle.", "The study goes on without counting those runs of the defect, so none of the numbers below is settled. As the Fermi level rises through the gap, the defect's charge goes from +1 to 0, then −1, then −2. (+1/0) lies 0.54 eV above the valence-band top and 3.42 eV below the conduction-band bottom. (0/−1) lies 1.29 eV above the valence-band top and 2.67 eV below the conduction-band bottom. (−1/−2) lies 3.15 eV above the valence-band top and 0.81 eV below the conduction-band bottom.", "At a charge of −1, with four unpaired electrons and 77% of the atoms' spin on one Co, it has 5 O at 1.74 to 2.01 Å, where Ti had 5 O at 1.75 to 1.95 Å. At a charge of −2, with three unpaired electrons and 88% of the atoms' spin on one Co, it has 5 O at 1.90 to 2.07 Å, where Ti had 5 O at 1.75 to 1.95 Å. At a charge of 0, with five unpaired electrons and 66% of the atoms' spin on one Co, it has 5 O at 1.74 to 1.94 Å, where Ti had 5 O at 1.75 to 1.95 Å. At a charge of +1, with four unpaired electrons and 66% of the atoms' spin on one Co, it has 5 O at 1.76 to 1.90 Å, where Ti had 5 O at 1.75 to 1.95 Å.", "Formation energy, not settled: 0.17 eV with the Fermi level in mid-gap (0.33 eV at the valence-band top and −2.61 eV at the conduction-band bottom), under the conditions of growth that favour the defect most, with chemical potentials, counted from the elements at 0 K, of −1.88 eV for Co and −8.85 eV for Ti, in equilibrium with O₂ gas at 1000 K and 1 bar, solid SrTiO₃ from the Materials Project, solid SrCo₃O₆ (structure by analogy) and solid Sr₄Ti₃O₁₀ from the Materials Project. Where the energy is below zero, the defect would form until it had moved the Fermi level. These energies put the crystal 75 meV per atom above its competing phases of other formulas, so it is taken as level with them, which narrows the chemical potentials' range or fixes them.", "At a charge of 0 the defect can capture an electron from the conduction-band bottom, which frees 2.67 eV. Its luminescence isn't settled, since its levels aren't, so these numbers are only for information. The atoms then move, by 1.9 amu^½ Å in mass-weighted distance, and give 0.90 eV to phonons, so the emission peaks at 1.78 eV. Of that relaxation, 0.40 eV is the correction for the cell's size, mostly for the ions' polarisation beyond it. The motion and its forces are only those within the cell. By the forces that set off that motion, the phonons' mean energy is 72 meV, and so the Huang–Rhys factor is 12. That makes the band 0.60 eV wide at half its height in the cold, and 0.64 eV at 300 K. The two states' parabolas cross 0.88 eV up, which is the classical barrier to capture without light. Any error in HSE06's gap passes into these energies.", "At a charge of +1, 0, −2 and −3 at least one starting structure didn't settle, or rearranged the whole cell, and is left out. Where Co has a partly filled d or f shell, its levels are less sure, since r²SCAN misplaces such a shell. The spin isn't settled, since with three unpaired electrons the charge of 0 lies only about 0.07 eV higher than with five. At a charge of −3 a state with two unpaired electrons lay lowest in PBEsol, but had some of its charge in a band. So the one that was kept, with no unpaired electrons, may be an excited state, and that charge more stable than it seems."]}, "run_times": {"this_property": ["Our DFT code, r²SCAN single point (16 atoms, 36 k-points): 7 s on 4 vCPUs (AMD EPYC).", "Our DFT code, HSE06 single point with band energies (16 atoms, 36 k-points, bands at 2 k-points): 45 s on 16 vCPUs (AMD EPYC).", "Our DFT code, r²SCAN single point with band energies (16 atoms, 98 k-points, bands at 4 k-points): 12 s on 4 vCPUs (AMD EPYC).", "Our DFT code, r²SCAN DFPT Γ-point phonons, permittivity and Born charges with their ground state (16 atoms, 36 k-points, further k-points of its own for the field's response): 26 s on 16 vCPUs (AMD EPYC).", "pydefect, finite-size charge corrections, 23 runs: 2 to 4 s each on 4 vCPUs, summing to 59 s.", "Its runs, timed or not, include those on the perfect crystal, and any on an element, but not those behind its hull of competing phases."]}}